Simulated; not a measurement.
{"formula": "Ta4NiPt", "space_group": "P4/mcc", "property": "relaxed structure and formation energy", "method": {"name": "r²SCAN", "program": "our DFT code", "known_error": "On alloys and other crystals with few anions or none in our tests, it missed measured formation enthalpies by 0.05 eV per atom and volumes by 1.5% on average. Its competing phases and elements may have used any of our builds. Put on one zero, their energies agreed within 0.13 meV per atom in nine of ten, but about one magnetic run in fifty ended in another state."}, "notes": ["A learned potential took the relaxation's first steps, and DFT finished it. No distortion of lower symmetry was looked for, except any that an order of spins or orbitals brings, so the crystal may be unstable against one.", "The values with spin–orbit coupling rest on a further run, with no atom moved. All the others leave it out. In our tests on six compounds, our DFT code and VASP differed by 0.01 eV per atom on average in the coupling's effect on the formation energy.", "The hull is built from a list of measured and predicted phases of these elements, in the same method. Most of those were relaxed by a learned potential and then loosely by DFT, which in a few left the potential's cell as it was.", "In our tests the cohesive energies of 22 transition metals missed by 0.4 eV per atom on average, and a compound carries its elements' errors in proportion.", "The states at the Fermi level are averaged over about 0.1 eV.", "The formation energy is relative to bcc Ta, ferromagnetic fcc Ni and fcc Pt.", "Our list of phases has no other structure of this formula, so none was compared."], "values": {"formation_energy_eV_per_atom": -0.345, "energy_above_hull_meV_per_atom": 58, "cohesive_energy_eV_per_atom": 7.37, "band_gap_eV": 0.0, "states_at_fermi_level_per_eV_per_atom": 0.72, "unenhanced_sommerfeld_coefficient_mJ_per_K2_per_mol_of_atoms": 1.7, "density_g_per_cm3": 16.36, "volume_Å3_per_atom": 16.54, "magnetic_order": "none", "formation_energy_with_spin_orbit_eV_per_atom": -0.361, "band_gap_with_spin_orbit_eV": 0.0, "states_at_fermi_level_with_spin_orbit_per_eV_per_atom": 0.72, "dimensions_of_bonding": 3, "is_polar": false, "nearest_neighbours_Å": {"Ni–Ni": 2.51, "Pt–Pt": 2.51, "Ta–Ni": 2.62}, "neighbours": {"Ta": "2 Ni at 2.62 Å, 2 Pt at 2.75 Å and 11 Ta at 2.79 to 3.45 Å", "Ni": "2 Ni at 2.51 Å and 8 Ta at 2.62 Å", "Pt": "2 Pt at 2.51 Å and 8 Ta at 2.75 Å"}, "lowest_mixture_of_other_formulas": [{"formula": "Ta3Pt", "space_group": "Pm-3n", "share_of_atoms": 0.667, "formation_energy_eV_per_atom": -0.46, "structure_is_by_analogy": true}, {"formula": "Ta2Ni", "space_group": "I4/mcm", "share_of_atoms": 0.2, "formation_energy_eV_per_atom": -0.253, "structure_is_from": "the Materials Project"}, {"formula": "TaNi3", "space_group": "I4/mmm", "share_of_atoms": 0.133, "formation_energy_eV_per_atom": -0.341, "structure_is_from": "the Materials Project"}], "energy_above_that_mixture_meV_per_atom": 58}, "structure": {"cell": {"a": 6.282, "c": 5.028}, "sites": [["Ta", "8m", 0.1485, 0.3346, 0], ["Ni", "2a", 0, 0, 0.25], ["Pt", "2c", 0.5, 0.5, 0.25]], "relaxed_in": "r²SCAN", "before_relaxation": {"source": "a calculated one from the Alexandria database", "space_group": "P4/mcc", "cell": {"a": 6.328, "c": 5.052}, "sites": [["Ta", "8m", 0.1478, 0.3351, 0], ["Ni", "2a", 0, 0, 0.25], ["Pt", "2c", 0.5, 0.5, 0.25]]}}, "notes_on_the_results": {"notes": ["No lower state came from starting with parallel or opposed spins."]}, "run_times": {"relaxation_and_ground_state": ["The learned potential PET-OMat, first guess at the structure, which DFT may not use (12 atoms): 11 s on 4 vCPUs (AMD EPYC).", "Our DFT code, r²SCAN single point, 9 runs (12 atoms): from 12 s (160 k-points, light settings) to 34 s (160 k-points, spin-polarised, light settings) on 4 vCPUs (Intel Xeon), summing to 3.2 min.", "Our DFT code, r²SCAN single point, 4 runs (24 atoms, spin-polarised, light settings): from 10 s (80 k-points) to 28 s (96 k-points) on 16 vCPUs, summing to 85 s.", "Our DFT code, r²SCAN relaxation (12 atoms, 180 k-points, 6 steps): 14 s on 16 vCPUs (Intel Xeon).", "Our DFT code, r²SCAN single point with band energies (12 atoms, 250 k-points, bands at 115 k-points): 14 s on 16 vCPUs (Intel Xeon).", "Our DFT code, r²SCAN single point with density of states (12 atoms, 108 k-points, 864-point k-mesh for the density of states): 36 s on 4 vCPUs (Intel Xeon).", "Our DFT code, r²SCAN+SOC single point with density of states (12 atoms, 108 k-points, 864-point k-mesh for the density of states): 49 s on 16 vCPUs (Intel Xeon).", "Together these used 59 vCPU-minutes."]}}